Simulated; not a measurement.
{"formula": "TaBr2Cl2", "space_group": "Immm", "property": "spin–orbit splittings at the band edges", "method": {"name": "r²SCAN with spin–orbit coupling", "program": "dft", "known_error": "In our tests on 11 semiconductors with no atom heavier than tellurium, r²SCAN's split-off energies were typically 5% under the measured ones (in Carrier and Wei, arXiv:cond-mat/0403409), while its gaps are usually too narrow, and its spin splittings have had only one test against measurement (Sakano et al., arXiv:1205.3005)."}, "notes": ["The bands, and so the gap, were made self-consistent with spin–orbit coupling, with no atom moved.", "The crystal has an inversion, which with time reversal keeps every level twofold, so no band's spins are split.", "Coordinates of k are in the reciprocal axes of the conventional cell.", "The remaining notes are on the crystal's structure and ground state.", "The gap of a halide in r²SCAN+rVV10 is typically 25 to 35% too narrow, by our tests."], "structure": {"cell": {"a": 7.018, "b": 8.089, "c": 9.356}, "sites": [["Ta", "4e", 0.2145, 0, 0], ["Br", "4i", 0, 0, 0.2214], ["Br", "4j", 0.5, 0, 0.1905], ["Cl", "8n", 0.2404, 0.2844, 0]], "relaxed_in": "r²SCAN+rVV10", "starting_structure": "a calculated one from the Alexandria database"}, "values": {"r²SCAN_gap_without_the_coupling_eV": 1.43, "r²SCAN_gap_with_the_coupling_eV": 1.4, "valence_top_at": "near k = (0.1, 0, 0.5)", "conduction_bottom_at": "Γ", "valence_spin_splitting_meV": 0, "valence_spin_splitting_coefficient_α_eV_Å": 0, "conduction_spin_splitting_meV": 0, "conduction_spin_splitting_coefficient_α_eV_Å": 0}, "ground_state": {"method": "r²SCAN+rVV10", "program": "dft", "energy_above_hull_meV_per_atom": 0, "magnetic_order": "none"}, "notes_on_the_results": {"notes": ["Without the coupling, neither edge is a threefold level that lies clear of the other bands, so no split-off energy is given."]}, "run_times": {"this_property": ["r²SCAN single point, 2 runs (10 atoms): 6 s (144 k-points) and 8 s (45 k-points) on 4 vCPUs.", "r²SCAN single point with band energies, 2 runs (10 atoms, 45 k-points): 17 s (bands at 52 k-points) and 20 s (bands at 22 k-points) on 4 vCPUs (Intel Xeon).", "r²SCAN+SOC single point with band energies (10 atoms, 45 k-points, with a search for the band edges over many further k-points): 11 s on 16 vCPUs (Intel Xeon).", "Together these used 6.3 vCPU-minutes."]}}